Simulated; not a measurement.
{"formula": "Li2Mg2MnFe(PO4)4", "space_group": "P1", "property": "effective masses", "method": {"name": "r²SCAN+U without spin–orbit coupling or phonons, as the bare bands' conductivity masses, averaged over each edge's carriers at 300 K", "program": "The DFT code and BoltzTraP2 26.3.1"}, "notes": ["A carrier's mass is the harmonic mean over directions.", "The distance to the next band is the least at one k-point, among the states within 0.1 eV of the edge.", "The moments are held in their order, which a real crystal may have lost at 300 K. Another order, even of nearly the same energy, can halve or double a heavy mass.", "Values are capped at 50 mₑ. A heavier mass is only rough, and the interpolation's noise can make it far too light.", "These masses can depend strongly on the U, and with the same U two codes differed by a quarter in one of our tests. Real carriers in such a crystal may hop as small polarons, which are left out.", "The remaining notes are on the crystal's structure and ground state.", "In our tests on oxides, the gap in r²SCAN with a U missed measured ones by 0.5 eV on average, and was about as often too wide as too narrow.", "r²SCAN+U can choose the wrong magnetic order, or give one to a crystal that really has none."], "caution": "Some of these results are doubtful; see the notes after them.", "structure": {"cell": {"a": 4.764, "b": 5.889, "c": 9.967, "alpha": 90.14, "beta": 90.74, "gamma": 90.38}, "sites": [["Li", "1a", 0, 0, 0], ["Li", "1a", 0.4874, 0.4186, 0.4986], ["Mg", "1a", 0.0259, 0.2065, 0.2844], ["Mg", "1a", 0.4727, 0.2104, 0.782], ["Mn", "1a", 0.5526, 0.7095, 0.2234], ["Fe", "1a", 0.969, 0.7086, 0.7288], ["P", "1a", 0.0887, 0.7083, 0.4057], ["P", "1a", 0.4141, 0.7109, 0.9108], ["P", "1a", 0.572, 0.2112, 0.1009], ["P", "1a", 0.9183, 0.2088, 0.6017], ["O", "1a", 0.1581, 0.7116, 0.5564], ["O", "1a", 0.2226, 0.9071, 0.3306], ["O", "1a", 0.2323, 0.496, 0.3456], ["O", "1a", 0.2344, 0.2218, 0.6144], ["O", "1a", 0.2573, 0.198, 0.1129], ["O", "1a", 0.2581, 0.9175, 0.8459], ["O", "1a", 0.2726, 0.5133, 0.8329], ["O", "1a", 0.3368, 0.7085, 0.0605], ["O", "1a", 0.6747, 0.2111, 0.9574], ["O", "1a", 0.707, 0.4112, 0.1822], ["O", "1a", 0.727, 0.0058, 0.1712], ["O", "1a", 0.7306, 0.7227, 0.8936], ["O", "1a", 0.7657, 0.7002, 0.3864], ["O", "1a", 0.7712, 0.4179, 0.673], ["O", "1a", 0.7901, 0.0075, 0.6829], ["O", "1a", 0.8115, 0.2097, 0.4579]], "relaxed_in": "r²SCAN+U (U = 1.7 eV on Mn and 2.5 eV on Fe)", "starting_structure": "a calculated one from the Materials Project"}, "values": {"electron_mass_mₑ": "over 50", "electron_masses_by_direction_mₑ": {"at 18° from b": "over 50", "along c": "over 50", "at 18° from the normal to the bc plane": "over 50"}, "electron_density_of_states_mass_mₑ": 15, "effective_density_of_conduction_states_at_300_K_per_cm3": 1.5e+21, "distance_to_the_next_conduction_band_of_its_spin_eV": 0.51, "hole_mass_mₑ": "over 50", "hole_masses_by_direction_mₑ": {"at 28° from the normal to the ac plane": "over 50", "at 11° from [11−1]": "over 50", "at 14° from the normal to the bc plane": "over 50"}, "hole_density_of_states_mass_mₑ": 19, "effective_density_of_valence_states_at_300_K_per_cm3": 2.2e+21, "distance_to_the_next_valence_band_of_its_spin_eV": 0.31}, "ground_state": {"method": "r²SCAN+U", "program": "dft", "energy_above_hull_meV_per_atom": 10, "magnetic_order": "antiferromagnetic"}, "notes_on_the_results": {"notes": ["Electrons: 73 mₑ at 18° from b, 100 along c and 220 at 18° from the normal to the bc plane, with a harmonic mean of 110. Their density-of-states mass, with all bands and valleys, is 15.3 mₑ. At the edge's own wavevector, the next band of its spin lies 0.54 eV higher. Among the states within 0.1 eV of the edge, that vertical distance falls to about 0.51 eV.", "Holes: 85 mₑ at 28° from the normal to the ac plane, 150 at 11° from [11−1] and 900 at 14° from the normal to the bc plane, with a harmonic mean of 150. Their density-of-states mass, with all bands and valleys, is 19.4 mₑ. At the edge's own wavevector, the next band of its spin lies 0.35 eV lower. Among the states within 0.1 eV of the edge, that vertical distance falls to about 0.31 eV.", "The gap of these bands, 1.86 eV, is well under HSE06's, 3.36, but HSE06 can overstate the gaps of such compounds, so either may be the nearer.", "The magnetic cell is twice as large as the crystal's primitive cell. That folds the bands, so the next band can be the same one, brought from another wavevector.", "The remaining notes are on the crystal's structure and ground state.", "In rougher runs, whose k-points may differ, another magnetic order lies only 2.7 meV per Mn or Fe atom above the one that is given, and has a gap in r²SCAN+U that is about 0.5 eV narrower."], "on_the_method": {"known_error": "We have no test on magnets or on bands as narrow as its electrons' and holes', whose masses depend strongly on the functional and the U, and whose real carriers often hop as small polarons."}}, "run_times": {"this_property": ["r²SCAN+U single point with band energies, 6 runs (52 atoms, 64 k-points, spin-polarised): from 87 s (bands at 56 k-points) to 11 min (bands at 160 k-points) on 16 vCPUs, summing to 33 min.", "BoltzTraP2, band interpolation and Boltzmann transport (52 atoms, 10 bands, 56 irreducible k-points): 4 s on 4 vCPUs (AMD EPYC).", "Together these used 8.8 vCPU-hours."]}}